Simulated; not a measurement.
{"formula": "Pt3Sn2Ge2", "space_group": "C2/m", "property": "plasma frequency and Fermi velocity", "method": {"name": "r²SCAN", "program": "The DFT code and BoltzTraP2 26.3.1", "known_error": "In our tests on 28 metals, its plasma frequencies missed the measured ones by 13% in the median and were mostly too high, most of all in the magnets Fe and FeSn, at 1.7 and 2.6 times the measured."}, "notes": ["BoltzTraP2 interpolated the bands from 1074 irreducible k-points. The sums over the Fermi surface are at 300 K, without spin–orbit coupling. The plasma frequency is Drude's, unscreened. All electrons are taken to have one mean free path λ, which isn't calculated. Correlations that make electrons heavier are left out."], "structure": {"cell": {"a": 13.795, "b": 3.747, "c": 5.804, "beta": 112.52}, "sites": [["Pt", "2a", 0, 0, 0], ["Pt", "4i", 0.2352, 0, 0.7952], ["Sn", "4i", 0.4241, 0, 0.2329], ["Ge", "4i", 0.1761, 0, 0.3335]], "relaxed_in": "r²SCAN", "starting_structure": "a calculated one from the Alexandria database"}, "values": {"plasma_frequency_eV": 5.29, "rms_fermi_velocity_1e5_m_per_s": 8.07, "resistivity_times_mean_free_path_1e-16_ohm_m2": 15.1, "lowest_plasma_frequency_eV": 4.39, "highest_plasma_frequency_eV": 5.95, "resistivity_times_mean_free_path_along_best_axis_1e-16_ohm_m2": 12.6, "resistivity_times_mean_free_path_along_worst_axis_1e-16_ohm_m2": 20.6}, "ground_state": {"method": "r²SCAN", "program": "dft", "energy_above_hull_meV_per_atom": 91, "magnetic_order": "none"}, "notes_on_the_results": {"notes": ["The plasma frequency is 5.95 eV along b, 5.41 at 3° from a and 4.39 at 3° from the normal to the ab plane, with a root mean square of 5.29. On their own k-mesh, these sums have 0.33 states per eV and atom at the Fermi level.", "The resistivity times λ is 12.6 × 10⁻¹⁶ Ω m² along b, 14.2 at 5° from a and 20.6 at 5° from the normal to the ab plane, with a harmonic mean of 15.1."]}, "run_times": {"this_property": ["r²SCAN single point with band energies, 5 runs (7 atoms, 405 k-points): from 12 s (bands at 146 k-points) to 26 s (bands at 1,074 k-points) on 16 vCPUs (Intel Xeon), summing to 99 s.", "BoltzTraP2, band interpolation and Boltzmann transport, 3 runs (7 atoms, 5 bands): from 7 s (146 irreducible k-points) to 10 s (1,074 irreducible k-points) on 4 vCPUs (AMD EPYC), summing to 25 s.", "Together these used 28 vCPU-minutes."]}}